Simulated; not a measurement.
{"formula": "NbRuCuSn", "space_group": "F-43m", "property": "spin–orbit splittings at the band edges", "method": {"name": "r²SCAN with spin–orbit coupling", "program": "dft", "known_error": "In our tests on 11 semiconductors with no atom heavier than tellurium, r²SCAN's split-off energies were typically 5% under the measured ones (in Carrier and Wei, arXiv:cond-mat/0403409), while its gaps are usually too narrow, and its spin splittings have had only one test against measurement (Sakano et al., arXiv:1205.3005)."}, "notes": ["The bands, and so the gap, were made self-consistent with spin–orbit coupling, with no atom moved.", "The remaining notes are on the crystal's structure and ground state.", "In an intermetallic compound, boride, carbide or silicide of a transition metal, the gap in r²SCAN can be too wide as well as too narrow."], "caution": "Some of these results are doubtful; see the notes after them.", "values": {"r²SCAN_gap_without_the_coupling_eV": 0.2, "r²SCAN_gap_with_the_coupling_eV": 0.2, "valence_top_at": "L", "conduction_bottom_at": "X", "valence_spin_splitting_meV": 0, "conduction_spin_splitting_meV": 0, "conduction_spin_splitting_coefficient_α_eV_Å": 0.06}, "structure": {"cell": {"a": 6.324}, "sites": [["Nb", "4a", 0, 0, 0], ["Ru", "4c", 0.25, 0.25, 0.25], ["Cu", "4d", 0.75, 0.75, 0.75], ["Sn", "4b", 0.5, 0.5, 0.5]], "relaxed_in": "r²SCAN", "starting_structure": "a calculated one from the Open Quantum Materials Database"}, "ground_state": {"method": "r²SCAN", "program": "dft", "energy_above_hull_meV_per_atom": 105, "magnetic_order": "none"}, "notes_on_the_results": {"notes": ["r²SCAN's gap with the coupling, 0.20 eV, is well under HSE06's with spin–orbit coupling, 0.60, which can make the spin splittings many times too large.", "Without the coupling, neither edge is a threefold level that lies clear of the other bands, so no split-off energy is given.", "Spins at the valence edge: the band's two branches lie within 1 meV of each other. At L the level is fourfold, or nearly, so no one linear coefficient describes it.", "Spins at the conduction edge: the band's two branches lie within 1 meV of each other. Near X they part by 2αk, with a linear coefficient α of 0.06 eV Å across [1 0 0] and next to nothing along it. The spins turn the opposite way to k as k goes round the point, in Dresselhaus's pattern. Their component along any one axis makes up at most 50% of their squared length, with each direction of k weighted by its splitting squared. The points that are equivalent to it, or nearly, have other axes, and over them all the share is 33%. Rashba's pattern makes up 0% of the spins' squared length, with the same weights."]}, "run_times": {"this_property": ["r²SCAN+SOC single point with band energies (4 atoms, 6×6×6 k-mesh, with a search for the band edges over many further k-points): 14 s on 4 vCPUs (AMD EPYC)."]}}